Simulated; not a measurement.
{"formula": "Sr(NH2)2", "space_group": "P2_1/c", "property": "effective masses", "method": {"name": "r²SCAN without spin–orbit coupling or phonons, as the bare bands' conductivity masses, averaged over each edge's carriers at 300 K", "program": "The DFT code and BoltzTraP2 26.3.1", "known_error": "In our tests against HSE06 with spin–orbit coupling, r²SCAN's mean masses were 8% off for the electrons of 12 semiconductors and 13% off for the holes of nine, which were mostly too light."}, "notes": ["A carrier's mass is the harmonic mean over directions.", "The distance to the next band is the least at one k-point, among the states within 0.1 eV of the edge.", "Coordinates of k are in the reciprocal axes of the conventional cell.", "The remaining notes are on the crystal's structure and ground state.", "The gap in r²SCAN is typically 20 to 30% too narrow, by our tests."], "values": {"electron_mass_mₑ": 0.48, "electron_masses_by_direction_mₑ": {"at 8° from a": 0.46, "along b": 0.48, "at 8° from the normal to the ab plane": 0.49}, "electron_density_of_states_mass_mₑ": 0.47, "effective_density_of_conduction_states_at_300_K_per_cm3": 8e+18, "conduction_bottom_at": "Γ", "distance_to_the_next_conduction_band_eV": 2.28, "hole_mass_mₑ": 1.5, "hole_masses_by_direction_mₑ": {"along b": 1.0, "along [101]": 1.1, "along [10−1]": 5.8}, "hole_density_of_states_mass_mₑ": 5.2, "effective_density_of_valence_states_at_300_K_per_cm3": 3e+20, "valence_top_at": "zone-boundary point k = (0.5, 0, −0.5)", "distance_to_the_next_valence_band_eV": 0.0}, "structure": {"cell": {"a": 6.734, "b": 7.682, "c": 6.644, "beta": 109.59}, "sites": [["Sr", "4e", 0.2498, 0.1218, 0.0013], ["N", "4e", 0.0077, 0.646, 0.2798], ["N", "4e", 0.4738, 0.1137, 0.7482], ["H", "4e", 0.0417, 0.5998, 0.1508], ["H", "4e", 0.1232, 0.737, 0.342], ["H", "4e", 0.3971, 0.6771, 0.7642], ["H", "4e", 0.4324, 0.0309, 0.6201]], "relaxed_in": "r²SCAN", "starting_structure": "a calculated one from the Materials Project"}, "ground_state": {"method": "r²SCAN", "program": "dft", "energy_above_hull_meV_per_atom": 0, "magnetic_order": "none"}, "notes_on_the_results": {"notes": ["Two bands meet at the valence top."]}, "run_times": {"this_property": ["r²SCAN single point with band energies, 6 runs (28 atoms, 36 k-points): from 9 s (bands at 62 k-points) to 18 s (bands at 264 k-points) on 16 vCPUs (AMD EPYC), summing to 80 s.", "r²SCAN single point with band energies (28 atoms, 36 k-points, bands at 1 k-point): 6 s on 4 vCPUs (AMD EPYC).", "BoltzTraP2, band interpolation and Boltzmann transport (28 atoms, 5 bands, 676 irreducible k-points): 29 s on 4 vCPUs (Intel Xeon).", "Together these used 24 vCPU-minutes."]}}